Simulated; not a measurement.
{"material": "amorphous Sb₃₇Ga₁₇Te₄₀Se₆", "nominal_atomic_percent": {"Ga": 17.0, "Sb": 37.0, "Se": 6.0, "Te": 40.0}, "how_its_cells_were_made": "A learned potential (a NEP) cooled 6 melts of about 100 atoms (starting temperature 1200 K) at 0.7 K/ps, under 0.3 GPa, and another, PET-MAD, annealed them. VASP, in r²SCAN+rVV10 without spin, then relaxed each glass's atoms and volume at 0 K. The melts were cooled under a load, which was chosen to bring six trial glasses near their measured densities. So fast a quench leaves more disorder than a real glass has, and the composition may really crystallise or unmix.", "cells": 6, "density": {"method": "The volume that VASP's r²SCAN+rVV10 gave after the learned potential's quench.", "known_error": "It was about 4% under the measured density in 32 chalcogenide glasses and films.", "g_per_cm3": 5.66}, "thermal_conductivity": {"method": "Calculated by the harmonic theory of Allen and Feldman, in r²SCAN+rVV10 without spin, by our plane-wave PAW DFT code. That relaxed each cell's atoms again at its volume, to 0.003 eV/Å, and found its force constants by perturbation theory, at 420 eV and Γ. They were interpolated to 4×4×4 wavevectors, with the long-ranged forces of the Born charges. Those forces are left out in cells 3, 4, 5 and 6, where the filled and empty levels at that k-point, which may be a defect's, lie within 0.5 eV, and the levels there are smeared by 0.05 eV. A mode's diffusivity sums its couplings to the others by the heat flux, and we gave that sum's delta function a Gaussian's standard deviation of 0.31 to 0.32 meV, which is four spacings of the lower half of the modes. The modes have Bose–Einstein statistics, and the structure is frozen at every temperature. Anharmonicity, the long free paths of sound waves, any electrons' heat and a film's interfaces are left out.", "known_error": "It usually reads low, and it failed its check on changes. For about 35 chalcogenide glasses and films at room temperature, it gave a median of about 0.75 of the measured value, and 0.6 to 1.15 for eight in ten. Most bulk selenides read about 0.7, as did Ge₂Sb₂Te₅, the best-measured film, while one laboratory's films and two Te-rich glasses mostly read high. It followed the changes among bulk Ge–Ga–Se glasses, but among like tellurides it did worse than assuming none. Other temperatures are unchecked, and many such glasses soften or crystallise below 600 K.", "numerical_tests": "In tests on about ten chalcogenide cells, another k-point moved the value at 300 K by up to 4%, and the recommended 500 eV by about 1% at most. Leaving out the Born charges' forces lowered it by 2 to 6%. VASP's force constants, with our own sum, gave 7% more in one cell. Twice the atoms moved GeSe₂'s by −1 ± 3%.", "at_300_k_w_per_m_k": 0.143, "its_standard_error_over_the_cells": 0.003, "by_cell_at_300_k_w_per_m_k": {"1": 0.146, "2": 0.14, "3": 0.15, "4": 0.135, "5": 0.135, "6": 0.149}, "thermal_diffusivity_at_300_k_mm2_per_s": 0.117, "by_temperature_w_per_m_k": {"100 K": 0.134, "150 K": 0.139, "200 K": 0.141, "250 K": 0.142, "300 K": 0.143, "400 K": 0.143, "500 K": 0.143, "600 K": 0.144}}, "minimum_thermal_conductivity": {"method": "Cahill and Pohl's formula, for comparison, with the speeds of sound from Voigt's averages of VASP's r²SCAN+rVV10 elastic constants. For those a learned potential proposed how the ions follow a strain.", "known_error": "It reads high. For about 35 chalcogenides, the value at 300 K was a median 1.3 times the measured one, and 1.1 to 2.1 for eight in ten. Such cells' Young's moduli average about 14% under the measured ones, so the speeds are probably a little low.", "longitudinal_and_transverse_speeds_km_per_s": [2.45, 1.33], "at_300_k_w_per_m_k": 0.27, "at_high_temperature_w_per_m_k": 0.28}, "thermodynamics": {"method": "Our harmonic sums over the same r²SCAN+rVV10 modes of our DFT code, at constant volume.", "known_error": "They weren't checked against measurements. They leave out anharmonicity, expansion, the glass transition and the configurational entropy.", "heat_capacity_j_per_g_k": {"100 K": 0.176, "150 K": 0.198, "200 K": 0.208, "250 K": 0.212, "300 K": 0.215, "400 K": 0.218, "500 K": 0.219, "600 K": 0.22}, "vibrational_entropy_at_300_k_j_per_k_and_mole_of_atoms": 46.5, "zero_point_energy_mev_per_atom": 20.1}, "vibrations": {"method": "Our sums over the same harmonic r²SCAN+rVV10 modes and Allen–Feldman diffusivities of our DFT code, with the cells pooled. A participation ratio is 1 where all atoms share a mode's energy equally.", "known_error": "They weren't checked against measurements. In four cells of various glasses, VASP's wavenumbers agreed within about 5 cm⁻¹ (root mean square). So small a cell describes the lowest band poorly, and overstates a localised mode's participation ratio.", "columns": ["per cent of the modes", "their mean diffusivity in mm²/s", "per cent of the conductivity at 300 K", "their mean participation ratio at Γ", "per cent of the infrared intensity at Γ, by the Born charges of cells 1 and 2"], "by_wavenumber_per_cm": {"0 to 20": [2.5, 0.537, 11.6, 0.38, 0.7], "20 to 40": [10.7, 0.291, 27.2, 0.46, 4.6], "40 to 60": [14.8, 0.2, 25.8, 0.5, 6.0], "60 to 80": [14.6, 0.142, 18.0, 0.47, 8.3], "80 to 100": [9.4, 0.087, 7.0, 0.33, 9.4], "100 to 120": [5.6, 0.04, 1.9, 0.17, 9.5], "120 to 140": [8.8, 0.039, 2.9, 0.23, 11.0], "140 to 160": [11.0, 0.03, 2.7, 0.19, 11.1], "160 to 180": [8.6, 0.021, 1.5, 0.14, 9.4], "180 to 200": [5.1, 0.016, 0.7, 0.09, 10.3], "200 to 220": [4.3, 0.012, 0.4, 0.07, 7.4], "220 to 240": [2.9, 0.008, 0.2, 0.05, 7.4], "240 to 260": [1.6, 0.003, 0.0, 0.04, 4.4], "260 to 280": [0.2, 0.001, 0.0, 0.03, 0.4]}}, "run_times": ["r²SCAN+rVV10 relaxation, perturbation theory with a field and Allen–Feldman sums in our DFT code, 2 runs (100 atoms): 4,455 to 4,505 s each on 16 vCPUs (AMD EPYC).", "r²SCAN+rVV10 relaxation, perturbation theory and Allen–Feldman sums in our DFT code, 4 runs (100 atoms): 3,849 to 4,579 s each on 16 vCPUs (AMD EPYC)."]}